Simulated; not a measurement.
{"formula": "LaFeAsO", "space_group": "P4/nmm", "property": "Bader charges", "method": {"name": "r²SCAN, with Bader's analysis of the density", "program": "our DFT code", "known_error": "In our tests on over 100 crystals, our DFT code's and VASP's mean charges of an element differed by 0.01 e in the median, and by about 0.3 e at most, in perchlorates, where our DFT code's match a calculation with all the electrons."}, "notes": ["A Bader charge is not an oxidation state: in a salt it's usually smaller, and in an alloy it also counts how the atoms share the space.", "Our own script averages the atoms' charges, and gives any maximum of the density on a bond between two like atoms of a non-metal or metalloid to those atoms.", "The remaining notes are on the crystal's structure and ground state.", "In square sheets of Fe in tetrahedra, r²SCAN gives moments that are too large, and often a gap. Real crystals with such sheets are mostly metals, with smaller moments or, as in FeSe and LiFeAs, no magnetic order.", "r²SCAN can choose the wrong magnetic order, or give one to a crystal that really has none."], "caution": "The crystal's structure or ground state is in some doubt; see the notes after the results.", "structure": {"origin_choice": 2, "cell": {"a": 4.06, "c": 8.882}, "sites": [["La", "2c", 0.25, 0.25, 0.3617], ["Fe", "2a", 0.75, 0.25, 0], ["As", "2c", 0.25, 0.25, 0.8454], ["O", "2b", 0.75, 0.25, 0.5]], "relaxed_in": "r²SCAN", "starting_structure": "a measured one from the Crystallography Open Database"}, "values": {"mean_charges_e": {"La": 2.01, "Fe": 0.52, "As": -1.18, "O": -1.35}, "mean_basin_volumes_Å3": {"La": 19.6, "Fe": 13.5, "As": 26.8, "O": 13.3}}, "ground_state": {"method": "r²SCAN", "program": "our DFT code", "energy_above_hull_meV_per_atom": 0, "magnetic_order": "antiferromagnetic"}, "notes_on_the_results": {"notes": ["The remaining notes are on the crystal's structure and ground state.", "In its magnetic order, a distortion strains the crystal by up to 1.1%, which is averaged out in the structure that is given."]}, "run_times": {"this_property": ["Our DFT code, r²SCAN single point with Bader charges (16 atoms, 147 k-points, spin-polarised): 14 s on 16 vCPUs (AMD EPYC)."]}}